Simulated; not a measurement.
{"formula": "CaAu3", "space_group": "Pmmn", "property": "orbital make-up of the electronic states", "method": {"name": "r²SCAN, with Löwdin's projections of the states", "program": "our DFT code", "known_error": "In our tests on 61 crystals, our DFT code and VASP agreed within 0.05 eV on a centre and 1 point on a share nine times in ten, but another choice of orbitals often changes a share by 10 to 60% of itself, and typically moves a centre by 0.1 eV, or by 0.3 for an early metal's d and 0.7 for a metal's p."}, "notes": ["Our DFT code projects the states on free atoms' orbitals, made orthogonal by Löwdin's method, and our own script averages over energy, so counts and shares are approximate.", "A shell's centre is the mean energy of the middle 80% of its filled states, over all its element's atoms, and its marks are the means around their 10% and 90% points. Its count includes its share of the bonds, so a formally empty shell has one too.", "Energies are from the Fermi level, and states are counted down to −12 eV. A shell may have gaps between its marks, so its centre is a mean and needn't be a level. Weight in a distant band can pull a mark far out, and the centre too.", "Densities of states are of both spins, and are converged to about 5%, except beside narrow peaks and in dips. Those at the Fermi level are averaged over about 0.1 eV, so beside a steep edge they take in its tail.", "The empty d shell of Ca is projected on for the shares, and not for the counts.", "The d shell of Ca is wide enough to take in part of the neighbours' states, so its weight at the Fermi level can be too high.", "These states are calculated without spin–orbit coupling, which would split Au 5d."], "caution": "Some of these results are doubtful; see the notes after them.", "values": {"filled_shells": {"Au 5d": {"electrons_per_atom": 9.8, "centre_eV": -4.41, "lower_mark_eV": -5.8, "upper_mark_eV": -2.9}}, "states_at_the_fermi_level_per_eV_per_atom": 0.32, "mean_states_per_eV_per_atom_in_ranges_from_the_fermi_level": {"−1.5 to 0 eV": 0.27, "−0.3 to 0 eV": 0.3, "0 to 0.3 eV": 0.32, "0 to 1.5 eV": 0.33}, "shares_at_the_fermi_level_percent": {"Ca 3d": 23, "Au 5d": 17, "the rest": 60}, "states_at_the_fermi_level_per_eV_per_atom_of_its_element": {"Ca 3d": 0.3, "Au 5d": 0.072}}, "structure": {"origin_choice": 2, "cell": {"a": 5.024, "b": 5.918, "c": 5.306}, "sites": [["Ca", "2a", 0.25, 0.25, 0.1588], ["Au", "2b", 0.25, 0.75, 0.1839], ["Au", "4e", 0.25, 0.5023, 0.6661]], "relaxed_in": "r²SCAN", "starting_structure": "a calculated one from the Alexandria database"}, "ground_state": {"method": "r²SCAN", "program": "our DFT code", "energy_above_hull_meV_per_atom": 32, "magnetic_order": "none"}, "notes_on_the_results": {"notes": ["Within 1.5 eV of the Fermi level the density of states, per eV and atom and averaged over about 0.1 eV, is highest (0.36) at +0.45 eV. Within 1.5 eV of the Fermi level it is lowest (0.23) at −0.45 eV.", "The rest of the states lies in shells that aren't named, such as most elements' outer s, or in no orbital, as between the atoms. At the Fermi level it is so large that the named shells are a poor description. Most metals' empty p shells aren't projected on, so their neighbours' counts and shares take in part of that weight.", "The remaining notes are on the crystal's structure and ground state.", "Learned potentials relaxed some other structures of this formula and put them higher, and DFT didn't calculate them, so one may still be lower."]}, "run_times": {"this_property": ["Our DFT code, r²SCAN single point with density of states, 2 runs (8 atoms, 294 k-points, 1,859-point k-mesh for the density of states): 18 to 26 s each on 16 vCPUs.", "Of these, the runs added for the analysis of the shells (methods run: r²SCAN) used 4.8 vCPU-minutes.", "Of these, the runs added for the analysis of the Fermi level (methods run: r²SCAN) used 6.9 vCPU-minutes.", "A calculation may also rest on runs that weren't added for it."]}}